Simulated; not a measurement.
{"material": "amorphous SiO₂/largely crystalline HfO₂ with an oxide layer of 50% Rb and 50% Sr, at 10.9×10¹⁴ cations/cm²", "family": "thinner and thicker dipole layers between amorphous silica and largely crystalline hafnia", "design": {"dopant": "Rb", "codopant": "Sr", "share": 50, "cations": 12}, "added_cations_1e14_per_cm2": {"Rb": 5.44, "Sr": 5.44}, "method": "Learned potentials made this structure. NEP89 quenched the two films, and PET-MAD relaxed them, and then, with every mass set to 25 u, melted the middle of the stack at 5000 K, held it at 3200 K for 4.5 ps, cooled it to 1400 K in 9 ps and then to 100 K, and relaxed it. r²SCAN at 500 eV (PAW, Γ point, dipole correction) then relaxed it for up to 12 steps, towards 0.12 eV/Å. Atoms tagged 0 stayed where the potentials put them, and those tagged 2 moved as one body. The undoped stacks' and crystalline oxides' values were calculated beforehand in the DFT code, with the same PAW files. A threshold shift is the vacuum step of a blank, which is the same stack with a layer of HfO₂, less this stack's. The blank's layer has as many cations as this one. What HSE06 adds to the blank is taken from a blank with eight. No cell was tested for whether bonds still join the silica to the hafnia.", "check_against_measurements": "At this dose the method failed its check. With La, Al and Y, mean shifts from the blank were 0.37 V off, where predicting no shift gives 0.29, though the three came out in the measured order. From the stack with no layer, which wasn't the check's zero, they were 0.20 V off. The measured values were interpolated or scaled from other doses, and the other elements and quantities are unchecked at this one. No measured shift was compared for Rb. Measured with Sr alone, in other stacks: the most negative of five caps of unknown dose (Kirsch et al., Applied Physics Letters, 2008), whose shifts were 0.25 to 0.6 V in size (Sivasubramani et al., VLSI Symposium 2007).", "limits": "There is no silicon channel, gate metal or fixed charge, and the layer was put at the interface by hand. The potentials have no explicit long-range electrostatics. PET-MAD's energies favour large dipoles more than r²SCAN's do, so it probably exaggerates differences between layers. The slab's free faces can set its gap. The melt's height is fixed by an assumed volume for each oxide, which the added thickness mostly repeats.", "note": "This is one small glass. Its step scatters from glass to glass by 0.6 to 1.2 V, depending on the layer, so only the mean of many is a prediction. A state's shares are as the DFT code divides it among the atoms, and another division would give other shares.", "zero_of_the_shifts": "The blank only adds HfO₂ to HfO₂, which should shift nothing, yet its vacuum step lies 0.41 ± 0.05 V from that of the stack with no layer, for an unknown cause. So the zero of these shifts is unsure by about that much, and those from the blank were mostly more negative than the measured ones.", "threshold_shift_of_all_cells_V": {"mean": -2.36, "standard_error": 0.113, "cells": 120, "mean_from_the_stack_with_no_layer": -1.944}, "r2SCAN": {"vacuum_step_hafnia_less_silica_eV": 3.371, "slab_gap_eV": 0.975, "highest_filled_state_shares": {"O": 0.95, "Si": 0.0, "Hf": 0.05, "Sr": 0.0, "Rb": 0.0}, "lowest_empty_state_shares": {"O": 0.7, "Si": 0.28, "Hf": 0.0, "Sr": 0.01, "Rb": 0.02}, "threshold_shift_V": -5.245, "largest_force_left_eV_per_angstrom": 0.078, "dopants": {"Rb": {"effective_coordination_number": 5.55, "oxygen_bond_angstrom": 2.895, "share_of_its_oxygens_on_Si": 0.55, "share_of_its_oxygens_on_Hf": 0.45}, "Sr": {"effective_coordination_number": 4.85, "oxygen_bond_angstrom": 2.492, "share_of_its_oxygens_on_Si": 0.31, "share_of_its_oxygens_on_Hf": 0.69}}, "Si_O_Si_bridges": 44, "oxygens_on_one_Si": 7, "O_O_bonds": 0}, "structure_from_the_learned_potentials": {"cell_angstrom": [10.5, 10.5, 30.0], "elements": "O O O O Si O O Si O Si O Si O O O O O Si Si O O Si Si Si O Si O O O Si O O O Si Si O O O Si O Si O O Si O Si O O Si O O O O O Si O O O O O O Si O Si Si O O O Si O O Si O O Hf O O O O O Hf O Hf Hf O O O Hf Hf O Hf Hf O O Hf Hf O O O O O O O O O Hf O O Hf Hf O O O O O O O Hf O O O Hf Hf Hf O Hf Hf O O O Hf O O O Hf O O O Hf O Hf O Hf O O O Sr Sr Rb Rb O O O Rb Sr O O O Rb Sr Sr O Rb Rb Sr", "tags": "111010101100111010101010011111110101000001110000000000011001110011110001112212122212112122222111111122121221212212112121112111222212211221112122111111111111111111111", "positions_angstrom": [[2.559, 5.651, 11.442], [7.825, 8.159, 9.578], [7.392, 10.306, 11.036], [5.884, 2.443, 5.322], [0.564, 0.344, 10.694], [0.564, 1.267, 5.237], [7.656, 2.217, 12.22], [8.22, 1.629, 8.122], [8.942, 5.911, 8.917], [5.44, 6.781, 11.797], [4.979, 0.571, 7.087], [3.121, 4.092, 7.504], [6.518, 8.013, 11.87], [0.69, 9.454, 9.759], [0.514, 7.428, 13.402], [8.508, 2.124, 5.082], [9.056, 8.434, 11.973], [9.2, 8.319, 5.699], [1.456, 8.336, 8.842], [8.0, 7.351, 5.093], [5.595, 1.086, 9.582], [5.835, 0.018, 8.34], [7.727, 8.723, 11.117], [1.862, 1.843, 8.599], [3.276, 1.653, 5.453], [4.433, 7.777, 8.916], [8.336, 1.989, 9.672], [3.137, 4.975, 8.88], [9.698, 6.018, 11.465], [2.055, 5.333, 10.025], [9.697, 0.606, 11.447], [0.964, 6.829, 9.488], [7.012, 6.582, 7.37], [10.132, 5.793, 9.978], [3.934, 6.487, 5.992], [0.641, 4.515, 9.839], [9.583, 1.3, 7.319], [5.411, 6.386, 5.297], [4.66, 1.943, 6.271], [0.157, 7.94, 5.05], [6.974, 6.236, 5.769], [8.578, 6.394, 13.795], [3.218, 1.867, 9.448], [8.222, 1.236, 11.146], [1.915, 0.639, 7.507], [9.534, 1.0, 5.715], [1.792, 3.168, 7.636], [2.84, 7.321, 5.132], [8.152, 7.243, 8.33], [7.395, 0.229, 7.934], [2.162, 9.77, 5.246], [4.149, 7.168, 7.433], [7.429, 4.682, 5.45], [3.195, 5.057, 6.217], [1.643, 8.293, 5.629], [2.971, 8.339, 9.398], [4.992, 6.862, 10.113], [9.048, 9.944, 5.448], [7.467, 2.858, 7.364], [5.984, 5.31, 12.072], [3.938, 2.01, 11.897], [4.267, 1.202, 10.474], [4.41, 3.12, 7.361], [1.981, 0.748, 5.862], [3.187, 0.59, 12.455], [0.705, 1.58, 9.662], [5.421, 9.035, 8.697], [4.338, 7.167, 12.88], [7.337, 3.072, 5.756], [9.196, 7.953, 7.302], [1.437, 8.235, 7.226], [9.592, 7.067, 12.798], [5.688, 10.242, 16.678], [6.006, 4.727, 19.196], [2.11, 0.593, 24.522], [0.357, 6.992, 24.946], [4.475, 2.463, 20.55], [2.113, 9.84, 22.938], [4.993, 6.211, 16.688], [5.611, 9.847, 22.935], [9.109, 0.594, 24.52], [5.61, 7.32, 23.135], [9.089, 4.731, 20.875], [5.61, 0.597, 24.519], [9.058, 3.908, 19.048], [6.752, 2.56, 17.861], [5.61, 2.07, 23.129], [7.387, 0.315, 17.532], [7.361, 8.434, 23.418], [7.361, 4.552, 24.892], [5.61, 5.846, 24.523], [0.362, 3.18, 23.42], [3.861, 4.551, 24.895], [10.41, 3.017, 21.203], [8.646, 3.092, 17.167], [2.103, 9.429, 20.665], [3.866, 8.671, 21.401], [1.972, 3.535, 19.277], [0.179, 3.222, 17.139], [5.489, 3.668, 15.082], [0.36, 4.55, 24.892], [9.111, 7.315, 23.126], [7.331, 8.923, 21.351], [7.363, 6.994, 24.945], [0.203, 5.79, 20.411], [7.361, 3.184, 23.418], [2.11, 7.312, 23.132], [4.152, 3.256, 17.661], [3.859, 8.432, 23.422], [0.214, 2.521, 19.316], [7.36, 9.802, 24.893], [0.359, 9.799, 24.889], [7.538, 3.083, 21.274], [2.11, 2.063, 23.131], [8.237, 1.494, 16.001], [7.594, 5.999, 21.024], [3.858, 6.992, 24.95], [6.254, 2.755, 19.822], [9.111, 2.066, 23.131], [9.241, 1.3, 18.602], [2.123, 7.922, 19.307], [3.169, 1.71, 19.19], [3.86, 3.183, 23.42], [5.706, 4.452, 16.95], [2.347, 1.532, 17.363], [2.019, 5.877, 19.634], [2.11, 5.843, 24.524], [5.61, 4.598, 22.937], [3.86, 1.743, 24.946], [3.862, 9.801, 24.895], [5.599, 9.556, 20.688], [7.359, 1.744, 24.944], [9.108, 9.843, 22.935], [2.032, 5.649, 17.636], [5.652, 6.126, 20.567], [9.111, 4.592, 22.934], [0.36, 1.741, 24.95], [1.432, 0.878, 19.998], [2.177, 3.72, 17.023], [3.861, 10.326, 19.453], [9.11, 5.846, 24.518], [0.361, 8.859, 21.306], [0.361, 8.429, 23.417], [2.112, 4.592, 22.939], [1.642, 0.343, 11.907], [8.432, 9.253, 17.206], [4.104, 8.255, 17.74], [2.371, 8.096, 12.223], [0.242, 0.267, 16.126], [6.904, 7.664, 15.561], [6.635, 0.577, 19.662], [2.516, 3.582, 15.131], [3.952, 10.256, 11.184], [6.828, 0.173, 13.971], [8.874, 0.469, 20.974], [5.648, 7.849, 19.546], [3.393, 0.113, 13.908], [7.776, 4.662, 16.332], [10.305, 6.494, 16.141], [3.842, 4.754, 13.636], [7.471, 4.201, 13.761], [3.706, 5.736, 20.619], [6.29, 4.168, 9.658], [9.048, 7.84, 19.474], [4.245, 1.572, 15.786]]}, "structure_after_r2SCAN": {"cell_angstrom": [10.5, 10.5, 30.0], "elements": "O O O O Si O O Si O Si O Si O O O O O Si Si O O Si Si Si O Si O O O Si O O O Si Si O O O Si O Si O O Si O Si O O Si O O O O O Si O O O O O O Si O Si Si O O O Si O O Si O O Hf O O O O O Hf O Hf Hf O O O Hf Hf O Hf Hf O O Hf Hf O O O O O O O O O Hf O O Hf Hf O O O O O O O Hf O O O Hf Hf Hf O Hf Hf O O O Hf O O O Hf O O O Hf O Hf O Hf O O O Sr Sr Rb Rb O O O Rb Sr O O O Rb Sr Sr O Rb Rb Sr", "tags": "111010101100111010101010011111110101000001110000000000011001110011110001112212122212112122222111111122121221212212112121112111222212211221112122111111111111111111111", "positions_angstrom": [[2.503, 5.733, 11.437], [7.827, 8.139, 9.574], [7.374, 10.253, 10.968], [5.884, 2.443, 5.322], [0.501, 0.326, 10.648], [0.564, 1.267, 5.237], [7.494, 2.173, 12.133], [8.22, 1.629, 8.122], [8.939, 5.895, 8.88], [5.318, 6.773, 11.807], [4.979, 0.571, 7.087], [3.121, 4.092, 7.504], [6.446, 7.973, 11.819], [0.598, 9.447, 9.694], [0.344, 7.3, 13.53], [8.508, 2.124, 5.082], [8.991, 8.376, 12.012], [9.2, 8.319, 5.699], [1.421, 8.329, 8.846], [8.0, 7.351, 5.093], [5.593, 1.106, 9.556], [5.835, 0.018, 8.34], [7.687, 8.671, 11.131], [1.862, 1.843, 8.599], [3.276, 1.653, 5.453], [4.399, 7.791, 8.925], [8.34, 1.972, 9.662], [3.124, 4.97, 8.878], [9.676, 6.01, 11.437], [2.045, 5.334, 10.034], [9.655, 0.604, 11.426], [0.926, 6.826, 9.439], [7.012, 6.582, 7.37], [10.117, 5.783, 9.964], [3.934, 6.487, 5.992], [0.636, 4.515, 9.82], [9.583, 1.3, 7.319], [5.411, 6.386, 5.297], [4.66, 1.943, 6.271], [0.157, 7.94, 5.05], [6.974, 6.236, 5.769], [8.351, 6.254, 13.695], [3.222, 1.904, 9.43], [8.163, 1.192, 11.132], [1.915, 0.639, 7.507], [9.534, 1.0, 5.715], [1.792, 3.168, 7.636], [2.84, 7.321, 5.132], [8.152, 7.243, 8.33], [7.395, 0.229, 7.934], [2.162, 9.77, 5.246], [4.149, 7.168, 7.433], [7.429, 4.682, 5.45], [3.195, 5.057, 6.217], [1.643, 8.293, 5.629], [2.935, 8.356, 9.367], [4.94, 6.849, 10.091], [9.048, 9.944, 5.448], [7.467, 2.858, 7.364], [5.807, 5.292, 12.082], [3.925, 1.897, 11.892], [4.253, 1.18, 10.44], [4.41, 3.12, 7.361], [1.981, 0.748, 5.862], [3.15, 0.468, 12.354], [0.688, 1.571, 9.63], [5.407, 9.034, 8.664], [4.256, 7.259, 12.875], [7.337, 3.072, 5.756], [9.196, 7.953, 7.302], [1.437, 8.235, 7.226], [9.458, 6.963, 12.841], [5.302, 9.92, 16.448], [5.516, 4.439, 19.002], [1.591, 0.306, 24.308], [-0.161, 6.704, 24.732], [4.007, 2.1, 20.277], [1.594, 9.552, 22.724], [4.485, 5.867, 16.232], [5.092, 9.56, 22.72], [8.59, 0.307, 24.306], [5.092, 7.033, 22.921], [8.574, 4.42, 20.677], [5.091, 0.309, 24.305], [8.542, 3.552, 18.848], [6.274, 2.248, 17.613], [5.091, 1.783, 22.915], [6.968, -0.0, 17.361], [6.842, 8.146, 23.204], [6.842, 4.264, 24.677], [5.091, 5.559, 24.309], [-0.157, 2.892, 23.206], [3.342, 4.263, 24.681], [9.928, 2.717, 21.004], [8.21, 2.765, 16.979], [1.583, 9.123, 20.452], [3.35, 8.382, 21.173], [1.503, 3.204, 19.014], [-0.272, 2.914, 16.905], [5.179, 3.388, 14.944], [-0.159, 4.262, 24.677], [8.592, 7.028, 22.911], [6.819, 8.644, 21.125], [6.844, 6.706, 24.731], [-0.322, 5.453, 20.089], [6.842, 2.896, 23.203], [1.591, 7.025, 22.918], [3.705, 3.036, 17.424], [3.34, 8.144, 23.208], [-0.264, 2.249, 19.143], [6.842, 9.514, 24.679], [-0.16, 9.512, 24.675], [7.03, 2.795, 21.05], [1.591, 1.775, 22.916], [7.815, 1.172, 15.796], [7.111, 5.708, 20.794], [3.339, 6.705, 24.736], [5.785, 2.427, 19.594], [8.592, 1.778, 22.916], [8.786, 0.996, 18.363], [1.603, 7.6, 19.076], [2.688, 1.363, 18.94], [3.341, 2.895, 23.206], [5.301, 4.199, 16.845], [1.991, 1.225, 17.058], [1.52, 5.556, 19.381], [1.591, 5.555, 24.31], [5.091, 4.311, 22.722], [3.341, 1.455, 24.732], [3.343, 9.513, 24.681], [5.09, 9.264, 20.5], [6.84, 1.456, 24.73], [8.589, 9.556, 22.721], [1.599, 5.34, 17.376], [5.15, 5.808, 20.472], [8.592, 4.305, 22.72], [-0.159, 1.453, 24.735], [0.952, 0.564, 19.723], [1.723, 3.402, 16.766], [3.392, 9.986, 19.169], [8.591, 5.558, 24.303], [-0.159, 8.593, 21.062], [-0.158, 8.141, 23.203], [1.594, 4.304, 22.725], [1.604, 0.271, 11.816], [8.001, 8.926, 17.028], [3.629, 7.91, 17.607], [2.198, 8.098, 12.465], [-0.19, -0.166, 16.172], [6.467, 7.465, 15.361], [6.173, 0.27, 19.422], [2.142, 3.353, 14.882], [3.904, 10.202, 11.025], [6.451, -0.004, 13.842], [8.398, 0.184, 20.793], [5.141, 7.504, 19.398], [3.327, -0.204, 13.729], [7.378, 4.429, 16.228], [9.693, 6.26, 16.333], [3.611, 4.915, 14.003], [7.181, 4.038, 13.777], [3.208, 5.413, 20.34], [6.311, 4.119, 9.827], [8.527, 7.562, 19.36], [3.963, 1.337, 15.658]]}, "run_times": ["melt and quench of 2 cells with the learned potential PET-MAD, 64 runs (165 atoms): 2,137 to 5,387 s each on 4 vCPUs (AMD EPYC, Intel Xeon).", "r²SCAN relaxation, 121 runs (165 atoms): 129 to 1,321 s each on 16 vCPUs (AMD EPYC, Intel Xeon).", "HSE06 single point, 4 runs (165 atoms): 450 to 978 s each on 16 vCPUs (AMD EPYC, Intel Xeon)."]}